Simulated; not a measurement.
{"film": "Ir", "face": "Ir(111)", "precursor": "IrF6", "co_reactants": ["CH3OH"], "about": "A calculated cycle of thermal atomic layer deposition (ALD), in growth on one face of the film itself, so it says nothing of nucleation on another material. Its values are calculated, and use a measurement only where they say so. The precursor and the process may never have been tried, and volatility wasn't calculated. * marks an adsorbed species, (g) a gas and (s) a solid. Formulas show which atoms are joined, and no multiple bonds.", "caveat": "In rev-vdW-DF2's tests of this slab with Cl, CO and an adatom, a finer k-mesh than the energies' moved an energy of adsorption by up to 0.02 eV (1.0%), a wider cell (where the site was the same) by 0.05 eV (2.3%), and more held layers by 0.06 eV (2.9%), where the percentages are of those energies' mean size.", "series": ["Thermal ALD on Ir(111) with CH3OH, in which the metal's precursor changes", "Thermal ALD on Ir(111) from IrF6, in which the co-reactant changes", "Thermal ALD from IrF6 and CH3OH, in which the film or its face changes"], "conditions": "IrF6 at 10 Pa for 2 s, then CH3OH at 100 Pa for 10 s, each followed by 5 s in vacuum.", "method": {"slab": "The slab was cut from the crystal at rev-vdW-DF2's lattice (a = 3.859 Å), and is 11.1 Å thick, with its lowest 67% of atoms held.", "dft": "Plane-wave PAW DFT in our DFT code. Each adsorbed fragment and each step was calculated alone on a slab about 11 to 14 Å wide. Learned potentials proposed poses and paths, and rev-vdW-DF2 gave the structures and the adsorbates' harmonic vibrations. r²SCAN+rVV10, optB88-vdW and RPBE are single points on those. optB88-vdW is close kin to rev-vdW-DF2, so their agreement shows little. RPBE has no dispersion, and can leave a molecule unbound on those structures, which acts as a false barrier to its landing, so its kinetics means little for bulky precursors.", "network": "The steps were listed by rule: the loss of each ligand, the scissions of small fragments, chosen transfers of H and of ligands, and the ways to volatile products. A step outside that list may be faster. A metal complex or silane that any of our cycles doses is taken only in the pose in which it lands, even where a step makes it on the face. Some have a form that is lower by 0.2 to about 2 eV, so such a step can be far too slow. No step here joins C* to C2*, which can matter. ", "rates": "Harmonic transition-state theory, on the adsorbates' own modes less a saddle's lowest, with those under 50 cm⁻¹ raised to that, and ideal gases with their full entropy. There's no tunnelling, and equivalent paths count once. Diffusion and a molecule's landing in its adsorbed state are assumed to have no barrier. An atom joins or leaves a solid, with no barrier, as a bare adatom. On a flat face a lone one usually lies well above the solid, so the last ligand may leave more easily at a real step or island. A metal atom can also do so with one of the face's O, as at a kink, and in a further run with one halogen. Either can give etching, which may or may not be real. Where DFT's layers of a compound film's own elements, or of Al or Zn, gather into islands, atoms also pass straight between those and the solids, which can speed etching as well as growth, though a step's values are a lone adatom's. Other atoms first have to leave theirs.", "simulation": "Our own mean-field rate equations, with 15 sites a nm² and nothing fitted to measurements, ran from the clean face for up to 100 cycles. Residues can go on building up for thousands, so even a growth that isn't marked as still changing may later fall, or stop. By-products never return, one with a metal, Si or B but no C or H leaves no faster than its vapour pressure in that functional allows (where it isn't also a reactant, and the calculated solids and 100 Pa of O2 can make it up; RPBE's is often many powers of ten above the others', and can give false etching), and the face keeps its structure. In a cycle, residues stay on top and block the face, and a solid that their chemical potentials favour is only noted. The precursor was also run by itself, on the steps that all its cycles on this face share, and once more with its metal's carbides, nitrides, oxides and phosphides free to grow and one atomic layer of the film within reach. Any carbon of its own can also become graphite, with no barrier, in a third such run, and in no other. In those three its own O, and its N except on a nitride, are crowded as its other fragments are. No other solid has a surface of its own, so the model can miss the growth of an oxide that ends a real window. The cycles ended sooner only where they repeated exactly, or were very slow to integrate. Any others are marked as still changing if their deposit varied by over 5% plus 0.005 atoms a nm² in the last 30, unless they swing. A swing's mean can depend on the time steps. Bare foreign adatoms that are under 1e-20 a site name no solid, unless the face also holds islands of them, or bare carbon chains.", "crowding": "A fragment's binding weakens as in DFT's layers of it, or of one with the same two or more atoms other than H, and steeply beyond the densest, which a small cell can make too sharp for a large ligand. Any other, and NH3, is raised by the layer's spreading pressure times its van der Waals footprint, and if it's volatile by at most its binding. Any attraction in DFT's layers is left out, unless single atoms gather into islands. A gas with a calculated vapour pressure counts as volatile above 1e-4 Pa, a sharp switch that can itself start or stop the growth. Only this cycle's own layers lend their curves, so another cycle on this face may crowd the same fragment differently. A molecule that may lie on top of the layer takes almost no room, so one that evaporates slowly can pile up past a layer. A metal complex's saddle is raised as its reactants are, and any other by the mean of its two sides. There are no hydrogen bonds between unlike species, so NH3 and H2O are hindered too much. In 5678 of our rev-vdW-DF2 calculations of a fragment or a saddle in a layer of another, made after this rule was chosen, the mean rise was 0.52 eV, and 0.80 eV by this rule, whose mean error was 0.50 eV (77% of the rises' mean size). 40% of those layers were of O, CO, Cl or F, and 75% on pure metals. A full layer can jam, since a step's products need their whole size in it, which can give a false lack of growth. Growth can be very sensitive to those sizes: making one residue 7% smaller cut one cycle's a hundredfold, and giving fragments that differ only in H their own sizes, in place of one, moved some onsets by over 200 K, in several functionals alike. The model also assumes that H crowds only H, that bare metal atoms crowd only each other, that a co-reactant's own O, N, halogen, Si, B, Al or Zn species crowd only each other (but for O beside a halide or oxide precursor), and that all the rest crowd each other. In DFT's layers those groups do crowd each other. The assumption stands in for a real layer's defects and for reactions on top of it, so the groups' amounts can add up to more than a real face holds. One further run has a single group."}, "checks_against_measurements": ["This model missed our pass mark against published processes (70% of each outcome right, and temperatures within 50 K, better than guessing their median and 75% in order). So did an earlier version, whose cases guided its changes. It ran at its own doses, on flat faces, and is fitted to no case, but wasn't built blind to any. Growth counted, self-limited or not, at any temperature that the paper tried, unless one foreign solid stayed favoured. The figures are rev-vdW-DF2's. Its new cases are too few for a pass. Of 6 processes that grew the metal, it grew it in 3, but all of those are just old cases with one more dose. In 6 that grew an oxide or a nitride, it grew no metal, but nothing else either. For 7 precursors, its temperatures of decomposition were a mean 219 K from the published ones (42% of the absolute temperature; +162 K with its sign), or 120 K (23%; +40 K) if their carbon can become graphite, against 85 K for guessing their median. Many of the published ones are only upper bounds, and one is disputed. On the old cases, which are no test of the changes, it grew the metal in 19 of the 24 that did (RPBE in 4, and rev-vdW-DF2 in 2 if every adsorbate crowds every other), and wrongly in 3 of the 11 that didn't. It was off by 78 K (16%; +58 K) in 18 lowest reported temperatures of growth, against 47 K for guessing, and by 267 K (50%; +255 K) in 8 of decomposition, or 126 K (24%; +37 K) with graphite, against 86 K. Temperatures outside 50 to 650 °C count as those ends, and without graphite 9 of the 15 precursors didn't decompose below 650 °C. Most of the processes that grew the metal burn the ligands of Ru, Rh or Ir, and none confirms the model's growth from a chloride, or of a silicide or an aluminide.", "Against the tabulated enthalpies of 26 whole reactions of 12 precursors (halides, carbonyls and RuO₄), for each molecule of precursor, the mean absolute error was 1.57 eV (47% of the mean size) in rev-vdW-DF2, 1.59 (47%) in r²SCAN+rVV10, 1.94 (57%) in optB88-vdW and 1.76 (52%) in RPBE. Every one was too far uphill in every method, so the methods' spread doesn't show this error. VASP repeated three of them in all but RPBE, and was a further 0.05 to 0.36 eV uphill (2% to 13% of the error). In rev-vdW-DF2, 93 differences between them of over 0.3 eV (5.1 on average) were 15% off, and 95% had the right sign. So rev-vdW-DF2 missed our pass mark (0.5 eV and 15%). For 3 that burn two precursors' ligands, the mean absolute error was 5.53 eV (8.9% of the mean size) in rev-vdW-DF2, 4.46 (7.1%) in r²SCAN+rVV10, 5.67 (9.1%) in optB88-vdW and 4.88 (7.8%) in RPBE. So rev-vdW-DF2 missed our pass mark (the same).", "Against 15 barriers of small molecules on Ru, Rh, Ir and NiAl, derived from measurements (three are those of functionals that match molecular beams, one of them RPBE), the mean absolute error was 0.41 eV (46% of the mean size) in rev-vdW-DF2, 0.50 (55%) in r²SCAN+rVV10, 0.35 (39%) in optB88-vdW and 0.16 (18%) in RPBE. On average rev-vdW-DF2 put the 7 from the gas 0.56 eV (77%) too low, the 5 splittings on the surface 0.29 eV (31%) too low and the 3 recombinations 0.28 eV (22%) too high. In rev-vdW-DF2, 29 differences between them of over 0.2 eV (0.87 on average) were 58% off, and 86% had the right sign. So rev-vdW-DF2 missed our pass mark (0.2 eV and 25%, with differences under 50% off and 85% right in sign). RPBE met it. Trends between faces are barely tested. No measured case had a halogen, a precursor or a large ligand, or was on Mo or a silicide.", "Against 9 binding energies of H, O and small molecules on Ru, Rh and Ir, derived from measurements, the mean absolute error was 0.33 eV (29% of the mean size) in rev-vdW-DF2, 0.49 (43%) in r²SCAN+rVV10, 0.33 (29%) in optB88-vdW and 0.29 (25%) in RPBE. In rev-vdW-DF2, all of them were too strong. RPBE's error is mostly that of NH₃ and two alkanes, which it binds too weakly or not at all. In rev-vdW-DF2, 7 differences between them of over 0.2 eV (0.61 on average) were 25% off, and 100% had the right sign. So rev-vdW-DF2 missed our pass mark (0.2 eV and 25%, with differences under 50% off and 85% right in sign). Trends between faces are barely tested. No measured case had a halogen, a precursor or a large ligand, or was on Mo or a compound."], "this_network": {"fragments": 43, "steps": {"with a saddle": 66, "with an estimated top": 2, "dropped, since a fragment of theirs falls apart by itself": 1}, "layers": 11}, "how_steps_are_given": "Each functional's list is the reaction energy and the barrier (electronic, in eV), and log10 of the rate constant per second at 200, 300 and 400 °C. All are for the bare face, and count from reactants that lie apart, so crowding changes them. A rate is the constant times each reactant's coverage, and a landing's is for one site at its dose's pressure. The bonds and the prefactor are rev-vdW-DF2's, and the prefactor goes with the electronic barrier at 300 °C. The lists of fastest steps rank only scissions, chosen transfers and desorption, and not additions or most other reverse steps, which may be faster.", "cycle": {"simulation": "rev-vdW-DF2's at 550 °C", "outcome": "self-limited growth, with solid C favoured", "its last cycle's balance for each Ir atom, to two figures, without traces but with side reactions, which an endless supply of gas can make huge": "28 IrF6(g) + 5300 CH3OH(g) → Ir(s) + 6.2 IrF5(g) + 20 IrF4(g) + 2.1 CO2(g) + 1600 HCHO(g) + 2.6 C2H2(g) + 3600 CO(g) + 8900 H2(g) + 3.2 H2O(g) + 53 HF(g) + 0.17 F(g)", "route": "One closed route along that cycle's net flows, for one unit of Ir. Others run beside it, so its net reaction needn't be the balance.", "net": {"reaction": "IrF6(g) + 3/2 CH3OH(g) → Ir(s) + 3/2 CO(g) + 6 HF(g)", "electronic energy, and free energy at 200, 300 and 400 °C with each gas at 1 bar, in eV": {"rev-vdW-DF2": [-3.62, -7.26, -7.96, -8.66], "r²SCAN+rVV10": [-3.21, -6.86, -7.55, -8.25], "optB88-vdW": [-3.37, -7.01, -7.71, -8.41], "RPBE": [-3.82, -7.46, -8.16, -8.85]}, "agreement": "The functionals agree on the sign at 300 °C, where they differ by up to 0.61 eV, or 8% of its mean size.", "by_other_methods": {"about": "Enthalpy at 298 K, partly from measurement. The gases and the solid's free atoms are in each method, in Gaussians, with rev-vdW-DF2's vibrations. The atoms condense by their elements' measured enthalpies of sublimation (CRC Handbook, 2000), and a compound forms from its elements in rev-vdW-DF2. It has no spin–orbit coupling, whose lowering of a heavy atom would put deposition further downhill. No rate or simulation uses it. Against the tabulated enthalpies of 12 reductions of gaseous halides and oxides by H₂, the mean absolute error was 0.46 eV (20% of the mean size) in ωB97M-V, 0.55 (23%) in ωB97M(2) and 0.35 (15%) in CCSD(T). So ωB97M-V missed our pass mark (0.5 eV and 15%). On the 26 reactions by which the slabs' methods were checked, the mean absolute error was 0.72 eV (21% of the mean size) in ωB97M-V, 0.85 (25%) in ωB97M(2) and 0.32 (9.4%) in CCSD(T). On the 3 that burn ligands, the mean absolute error was 1.68 eV (2.7% of the mean size) in ωB97M-V, 1.68 (2.7%) in ωB97M(2) and 0.32 (2.1%) in CCSD(T) (on the 1 that gave a value). No scored case had Rh or Ir.", "enthalpy_at_25_°C_eV": {"CCSD(T)": -6.48, "ωB97M-V": -5.93, "ωB97M(2)": -5.59}}}, "doses": [{"dose": "IrF6", "sum": "IrF6(g) → Ir(s) + 6 F*", "steps": [{"step": "IrF6(g) → IrF6*", "rev-vdW-DF2": [-2.34, 0.0, 3.7, 3.6, 3.6], "r²SCAN+rVV10": [-2.91, 0.0, 3.7, 3.6, 3.6], "optB88-vdW": [-2.52, 0.0, 3.7, 3.6, 3.6], "RPBE": [-1.21, 0.0, 3.7, 3.6, 3.6]}, {"step": "IrF6* → IrF5* + F*", "rev-vdW-DF2": [-0.72, 0.17, 10.6, 10.9, 11.2], "r²SCAN+rVV10": [-0.82, 0.16, 10.8, 11.1, 11.3], "optB88-vdW": [-0.66, 0.18, 10.5, 10.8, 11.1], "RPBE": [-0.29, 0.47, 7.4, 8.3, 8.9], "bonds_at_the_saddle": "Ir–F 2.58 Å", "log10_prefactor": 12.4}, {"step": "IrF5* → IrF4* + F*", "note": "In DFT further bonds parted beyond its top.", "rev-vdW-DF2": [-0.33, 0.43, 8.4, 9.2, 9.8], "r²SCAN+rVV10": [-0.21, 0.5, 7.7, 8.6, 9.3], "optB88-vdW": [-0.36, 0.43, 8.4, 9.2, 9.8], "RPBE": [-0.42, 0.43, 8.4, 9.2, 9.8], "bonds_at_the_saddle": "Ir–F 2.54 Å", "log10_prefactor": 13.0}, {"step": "IrF4* → IrF3* + F*", "rev-vdW-DF2": [-0.56, 0.3, 9.2, 9.8, 10.1], "r²SCAN+rVV10": [-0.58, 0.27, 9.5, 10.0, 10.4], "optB88-vdW": [-0.51, 0.33, 8.9, 9.5, 9.9], "RPBE": [-0.63, 0.32, 8.9, 9.5, 9.9], "bonds_at_the_saddle": "Ir–F 2.14 Å", "log10_prefactor": 12.4}, {"step": "IrF3* → IrF2* + F*", "rev-vdW-DF2": [0.24, 0.56, 7.6, 8.6, 9.3], "r²SCAN+rVV10": [0.44, 0.71, 5.9, 7.2, 8.2], "optB88-vdW": [0.26, 0.57, 7.5, 8.5, 9.3], "RPBE": [0.02, 0.43, 9.0, 9.8, 10.3], "bonds_at_the_saddle": "Ir–F 2.69 Å", "log10_prefactor": 13.5}, {"step": "IrF2* → IrF* + F*", "rev-vdW-DF2": [-0.33, 0.14, 10.7, 10.9, 11.1], "r²SCAN+rVV10": [-0.38, 0.14, 10.7, 11.0, 11.2], "optB88-vdW": [-0.32, 0.13, 10.8, 11.0, 11.2], "RPBE": [-0.25, 0.22, 9.9, 10.3, 10.6], "bonds_at_the_saddle": "Ir–F 2.04 Å", "log10_prefactor": 12.2}, {"step": "IrF* → Ir* + F*", "rev-vdW-DF2": [1.38, 1.38, -1.9, 0.6, 2.4], "r²SCAN+rVV10": [1.44, 1.44, -2.5, 0.1, 2.0], "optB88-vdW": [1.34, 1.34, -1.3, 1.3, 2.9], "RPBE": [1.51, 1.51, -3.3, -0.6, 1.4], "bonds_at_the_saddle": "Ir–F 2.14 Å", "log10_prefactor": 12.8}, {"step": "Ir* → Ir(s)", "reaction_energy_eV": {"rev-vdW-DF2": -1.83, "r²SCAN+rVV10": -1.93, "optB88-vdW": -1.73, "RPBE": -1.72}}]}, {"dose": "CH3OH", "sum": "3/2 CH3OH(g) + 6 F* → 3/2 CO(g) + 6 HF(g)", "steps": [{"step": "CH3OH(g) → CH3OH*", "times": "3/2", "rev-vdW-DF2": [-0.71, 0.0, 5.2, 5.1, 5.1], "r²SCAN+rVV10": [-0.9, 0.0, 5.2, 5.1, 5.1], "optB88-vdW": [-0.73, 0.0, 5.2, 5.1, 5.1], "RPBE": [-0.04, 0.0, 1.5, 1.7, 1.8]}, {"step": "CH3OH* + F* → CH3O* + HF*", "times": "3/2", "rev-vdW-DF2": [0.24, 0.24, 12.3, 12.6, 12.8], "r²SCAN+rVV10": [0.33, 0.33, 11.3, 11.7, 12.1], "optB88-vdW": [0.28, 0.28, 12.1, 12.4, 12.7], "RPBE": [0.21, 0.21, 12.5, 12.8, 13.0], "bonds_at_the_saddle": "O–H 2.38 Å, H–F 0.94 Å", "log10_prefactor": 14.7}, {"step": "CH3O* → HCHO* + H*", "times": "3/2", "rev-vdW-DF2": [-0.37, 0.3, 11.0, 11.3, 11.5], "r²SCAN+rVV10": [-0.44, 0.3, 11.0, 11.3, 11.5], "optB88-vdW": [-0.31, 0.33, 10.7, 11.0, 11.3], "RPBE": [-0.26, 0.28, 11.2, 11.4, 11.6], "bonds_at_the_saddle": "C–H 1.66 Å", "log10_prefactor": 13.9}, {"step": "HCHO* → HCO* + H*", "times": "3/2", "rev-vdW-DF2": [-0.62, 0.18, 11.6, 11.8, 12.0], "r²SCAN+rVV10": [-0.71, 0.21, 11.3, 11.6, 11.8], "optB88-vdW": [-0.61, 0.2, 11.4, 11.7, 11.9], "RPBE": [-0.69, 0.14, 12.0, 12.2, 12.3], "bonds_at_the_saddle": "C–H 1.15 Å", "log10_prefactor": 13.5}, {"step": "HCO* → CO* + H*", "times": "3/2", "rev-vdW-DF2": [-1.07, 0.51, 8.8, 9.6, 10.2], "r²SCAN+rVV10": [-1.16, 0.61, 7.7, 8.8, 9.5], "optB88-vdW": [-1.07, 0.5, 8.9, 9.7, 10.3], "RPBE": [-1.24, 0.36, 10.4, 10.9, 11.3], "bonds_at_the_saddle": "C–H 1.18 Å", "log10_prefactor": 14.1}, {"step": "CO* → CO(g)", "times": "3/2", "rev-vdW-DF2": [2.18, 2.18, -6.5, -2.7, 0.0], "r²SCAN+rVV10": [2.43, 2.43, -9.2, -4.8, -1.8], "optB88-vdW": [2.13, 2.13, -6.0, -2.3, 0.4], "RPBE": [1.8, 1.8, -2.5, 0.7, 2.9], "log10_prefactor": 16.5}, {"step": "F* + H* → HF*", "times": "9/2", "rev-vdW-DF2": [0.08, 0.58, 7.2, 8.2, 8.9], "r²SCAN+rVV10": [0.24, 0.68, 6.2, 7.3, 8.1], "optB88-vdW": [0.11, 0.63, 6.7, 7.8, 8.5], "RPBE": [-0.15, 0.62, 6.9, 7.9, 8.6], "bonds_at_the_saddle": "F–H 1.31 Å", "log10_prefactor": 13.3}, {"step": "HF* → HF(g)", "times": "6", "rev-vdW-DF2": [0.17, 0.17, 11.9, 12.1, 12.2], "r²SCAN+rVV10": [0.22, 0.22, 11.3, 11.6, 11.7], "optB88-vdW": [0.19, 0.19, 11.7, 11.9, 12.0], "RPBE": [0.03, 0.03, 13.0, 13.1, 13.1], "log10_prefactor": 13.5}]}]}, "competing_reactions": {"fastest_steps_of_each_reactant_and_ligand": {"IrF6*": [{"step": "IrF6* → IrF5* + F*", "values": "as above"}, {"step": "IrF6* + H* → IrF5* + HF*", "note": "Its top is the highest of several saddles.", "rev-vdW-DF2": [-0.64, 0.9, 3.7, 5.2, 6.3], "r²SCAN+rVV10": [-0.58, 1.02, 2.3, 4.1, 5.4], "optB88-vdW": [-0.56, 0.95, 3.1, 4.7, 5.9], "RPBE": [-0.44, 1.21, 0.3, 2.5, 4.0], "bonds_at_the_saddle": "Ir–F 2.13 Å, F–H 1.30 Å", "log10_prefactor": 13.1}, {"step": "IrF6* → IrF6(g)", "rev-vdW-DF2": [2.34, 2.34, -8.3, -4.1, -1.2], "r²SCAN+rVV10": [2.91, 2.91, -14.4, -9.1, -5.5], "optB88-vdW": [2.52, 2.52, -10.2, -5.7, -2.6], "RPBE": [1.21, 1.21, 3.7, 5.8, 7.3], "log10_prefactor": 16.5}], "CH3OH*": [{"step": "CH3OH* + F* → CH3O* + HF*", "values": "as above"}, {"step": "CH3OH* → CH3OH(g)", "rev-vdW-DF2": [0.71, 0.71, 9.6, 10.7, 11.4], "r²SCAN+rVV10": [0.9, 0.9, 7.5, 9.0, 10.0], "optB88-vdW": [0.73, 0.73, 9.4, 10.5, 11.3], "RPBE": [0.04, 0.04, 13.0, 13.1, 13.1], "log10_prefactor": 16.9}, {"step": "CH3OH* → CH2OH* + H*", "rev-vdW-DF2": [-0.22, 0.72, 6.8, 7.9, 8.7], "r²SCAN+rVV10": [-0.32, 0.75, 6.5, 7.7, 8.5], "optB88-vdW": [-0.16, 0.81, 5.9, 7.1, 8.1], "RPBE": [-0.01, 0.75, 6.5, 7.7, 8.5], "bonds_at_the_saddle": "C–H 1.53 Å", "log10_prefactor": 14.3}]}, "the_precursor_alone": {"about": "One dose and purge of the precursor on the clean face at 400 °C, in rev-vdW-DF2's simulation.", "gases_given_off_less_taken_up_per_nm2": {"IrF6(g)": -7.8, "IrF4(g)": 7.7, "IrF5(g)": 0.0058}, "left_on_each_nm2": {"F*": 16}, "one_of_its_routes": "IrF6(g) → IrF4(g) + 2 F*", "steps": [{"step": "IrF6(g) → IrF6*", "values": "as above"}, {"step": "IrF6* → IrF5* + F*", "values": "as above"}, {"step": "IrF5* → IrF4* + F*", "values": "as above"}, {"step": "IrF4* → IrF4(g)", "rev-vdW-DF2": [2.69, 2.69, -10.9, -6.0, -2.7], "r²SCAN+rVV10": [2.98, 2.98, -13.9, -8.6, -4.8], "optB88-vdW": [2.75, 2.75, -11.5, -6.6, -3.1], "RPBE": [1.31, 1.31, 3.8, 6.1, 7.7], "log10_prefactor": 17.6}]}, "by_thermodynamics": {"about": "Each reactant's most favourable overall reaction by itself or with the film, whatever its rate, among the calculated solids and this network's gases, by rev-vdW-DF2's free energy at 300 °C.", "IrF6": "none", "CH3OH": {"reaction": "CH3OH(g) → 1/4 CO2(g) + 3/4 CH4(g) + 1/2 H2O(g)", "electronic energy, and free energy at 200, 300 and 400 °C with each gas at 1 bar, in eV": {"rev-vdW-DF2": [-0.68, -0.99, -1.04, -1.09], "r²SCAN+rVV10": [-0.7, -1.01, -1.06, -1.11], "optB88-vdW": [-0.68, -0.99, -1.04, -1.1], "RPBE": [-0.78, -1.09, -1.15, -1.2]}, "agreement": "The functionals agree on the sign at 300 °C, where they differ by up to 0.11 eV, or 10% of its mean size."}}, "decomposition_in_the_gas": {"method": "Single points in Gaussian bases in our DFT code, on PBE0-D3(BJ) structures, for the single steps that a search with the learned potential OrbMol-v2 found likeliest. Saddles have transition-state theory's rates, and bonds that break without one a ceiling, from rejoining at every collision. The rates are for 10 Pa of the vapour in 100 Pa of N2, and are forward ones alone, so less is lost where the products rejoin. Surfaces, chains and routes of several steps aren't counted, and can be far faster. Against 5 measured rates of silanes' and aluminium alkyls' eliminations at high pressure, the rates were off by a mean factor of 18.1 in ωB97M-V, 19.8 in PBE0-D3(BJ) and 86.0 in r²SCAN-D4. As free-energy barriers, in ωB97M-V, 8 differences between them of over 0.2 eV (0.68 on average) were 29% off, and 100% had the right sign. So ωB97M-V missed our pass mark (tenfold, with differences under 50% off and 85% right in sign). No transition metal's rate was checked, nor the slowing at low pressure. These rates aren't in the simulation.", "IrF6": {"fastest_at_400_°C": "IrF6 → IrF5 + F", "log10 of a ceiling on the calculated channels' forward rate per second at 200, 300 and 400 °C": {"ωB97M-V": [-12.5, -7.4, -4.0], "PBE0-D3(BJ)": [-14.9, -9.2, -5.4], "r²SCAN-D4": [-21.1, -14.2, -9.4], "ωB97M(2)": [-13.8, -8.3, -4.7], "CCSD(T)": [-13.4, -8.0, -4.5]}}, "CH3OH": {"fastest_at_400_°C": "CH3OH → CH3 + OH", "log10 of a ceiling on the calculated channels' forward rate per second at 200, 300 and 400 °C": {"ωB97M-V": [-27.2, -20.1, -15.0], "PBE0-D3(BJ)": [-26.3, -19.3, -14.4], "r²SCAN-D4": [-24.5, -17.9, -13.2], "ωB97M(2)": [-27.5, -20.3, -15.2], "CCSD(T)": [-26.8, -19.7, -14.8]}}}}, "simulated_growth": {"about": "Simulated every 25 °C. Growth is the metal's atoms a nm² in the last cycle, and counts from 0.15. It's unlimited, as in chemical vapour deposition, if it's over 30 or if a dose of the precursor by itself still deposits over a quarter as much after 200 to 1,900 s of it, on the shared steps, which lack any traps or routes that this cycle's add. That deposit may then still be changing, by tenfold or more. What one reactant deposits otherwise is named at about that share, and etching is a net loss of the metal. Such rates assume an endless supply of gas. Self-limited growth needn't be saturated, since the cycle may clear the residues that stop a reactant by itself. A window is where growth is self-limited, the metal's share of the deposit is within 9 at.% of the film's, the precursor doesn't go on depositing with its residues, and no foreign solid is named. One is named only if it's favoured at the end of every dose (in unlimited growth, of the precursor's), among the elements and the incomplete set of compounds, nearly all binary, that were calculated. The face also has to hold over one atom a nm² of each of its foreign elements, even if only in whole ligands, so a solid may be favoured within a window too. Of several, the one that gains most for each of its atoms is named, though another may be more stable. Where the cycles swing, and no solid passes that test in all of them, one that passes it in over half of them is named. All four functionals put every checked deposition from a halide, a carbonyl or RuO4 too far uphill, by about half of its enthalpy's mean size, so a lack of growth, or etching, may be false even where they agree.", "doubt": "IrF4 leaves as fast as its vapour pressure in the model allows at 50 °C in optB88-vdW. That rate is an upper bound, and the pressure can be several powers of ten off, so any etching, onset or end of growth there is unsure. Up to 400 °C the film is etched as IrF4 in only some functionals (350 to 400 °C in RPBE), so that may be their error. Whether the film grows up to 400 °C in rev-vdW-DF2 is reversed if a metal atom can join or leave the film with one halogen, as at a kink.", "rev-vdW-DF2": {"outcomes": {"50 to 75 °C": "no growth of Ir, with solid C favoured", "100 to 250 °C": "no growth of Ir", "275 to 525 °C": "no growth of Ir, with solid C favoured", "550 to 650 °C": "self-limited growth, with solid C favoured"}, "°C": [100, 150, 200, 250, 300, 350, 400], "Ir in a cycle": [0, 0, 0, 0, 0, 0, 0], "Ir from the precursor alone": [0, 0, 0, 0, 0, 0, 0], "at_400_°C_where_the_cycles_give_no_growth": {"left_on_each_nm2": {"C*": 3.6, "CH*": 0.97, "C2*": 0.47, "CHC*": 0.14}, "most_limiting_step": "IrF* → Ir* + F*, in the dose and purge of IrF6. Its barrier on the bare face is 1.38 eV. Made ten times faster both ways, it raises the growth a few cycles later from 0.00083 to 0.0082, the most of 45 tried that pile up no residue. Over the last 20 of 200 more cycles the mean growth is 0.0082 with that haste, and 0.00083 without. It makes a bare adatom, which real growth may not need."}}, "r²SCAN+rVV10": {"outcomes": {"50 °C": "no growth of Ir", "75 to 100 °C": "no growth of Ir, with solid C favoured", "125 to 275 °C": "no growth of Ir", "300 to 600 °C": "no growth of Ir, with solid C favoured", "625 °C": "self-limited growth, with solid C favoured", "650 °C": "etching, with solid C favoured"}, "°C": [100, 150, 200, 250, 300, 350, 400], "Ir in a cycle": [0, 0, 0, 0, 0, 0, 0], "Ir from the precursor alone": [0, 0, 0, 0, 0, 0, 0], "where_the_layer_swings_from_cycle_to_cycle_so_that_the_last_ones'_mean_is_given": "50 to 75 °C", "at_400_°C_where_the_cycles_give_no_growth": {"left_on_each_nm2": {"CH*": 3.2, "C*": 2.6, "C2*": 0.38, "CHC*": 0.34}, "most_limiting_step": "IrF* → Ir* + F*, in the dose and purge of IrF6. Its barrier on the bare face is 1.44 eV. Made ten times faster both ways, it raises the growth a few cycles later from 5.4e-05 to 0.00054, the most of 50 tried that pile up no residue. Over the last 20 of 200 more cycles the mean growth is 0.00054 with that haste, and 5.4e-05 without. It makes a bare adatom, which real growth may not need."}}, "optB88-vdW": {"outcomes": {"50 to 225 °C": "no growth of Ir", "250 to 500 °C": "no growth of Ir, with solid C favoured", "525 to 600 °C": "self-limited growth, with solid C favoured", "625 to 650 °C": "etching, with solid C favoured"}, "°C": [100, 150, 200, 250, 300, 350, 400], "Ir in a cycle": [0, 0, 0, 0, 0, 0, 0], "Ir from the precursor alone": [0, 0, 0, 0, 0, 0, 0], "at_400_°C_where_the_cycles_give_no_growth": {"left_on_each_nm2": {"C*": 3.9, "CH*": 0.41, "C2*": 0.28, "CHC*": 0.083}, "most_limiting_step": "IrF* → Ir* + F*, in the dose and purge of IrF6. Its barrier on the bare face is 1.34 eV. Made ten times faster both ways, it raises the growth a few cycles later from 0.0026 to 0.025, the most of 45 tried that pile up no residue. Over the last 20 of 200 more cycles the mean growth is 0.025 with that haste, and 0.0026 without. It makes a bare adatom, which real growth may not need."}}, "RPBE": {"outcomes": {"50 to 325 °C": "no growth of Ir", "350 to 650 °C": "etching"}, "°C": [100, 150, 200, 250, 300, 350, 400], "Ir in a cycle": [0, 0, 0, 0, 0, -0.73, -4.1], "Ir from the precursor alone": [0, 0, 0, 0, 0, -0.47, -4.4], "still_changing_in_the_last_cycle": "325 to 350, 450 and 650 °C", "at_325_°C_where_the_cycles_give_no_growth": {"left_on_each_nm2": {"C*": 0.087}}}, "rev-vdW-DF2, if every adsorbate crowds every other": {"50 °C": "no growth of Ir", "75 °C": "no growth of Ir, with solid C favoured", "100 to 275 °C": "no growth of Ir", "300 to 525 °C": "no growth of Ir, with solid C favoured", "550 to 650 °C": "self-limited growth, with solid C favoured"}, "rev-vdW-DF2, if a metal atom can join or leave the film with one halogen, as at a kink": {"50 °C": "self-limited growth, with solid C favoured", "75 to 200 °C": "self-limited growth", "225 to 250 °C": "etching", "275 to 650 °C": "etching, with solid C favoured"}}, "one_simulated_cycle": {"about": "Cycle 3 of rev-vdW-DF2's simulation at 550 °C, on each nm². Only the largest amounts are given.", "doses": [{"dose": "IrF6", "gases_given_off_less_taken_up": {"IrF6(g)": -6.2, "IrF4(g)": 4.6, "IrF5(g)": 1.4, "F(g)": 0.037}, "left_after_its_purge": {"F*": 12, "C2*": 2.1}}, {"dose": "CH3OH", "gases_given_off_less_taken_up": {"H2(g)": 2000, "CH3OH(g)": -1200, "CO(g)": 810, "HCHO(g)": 370, "HF(g)": 12, "H2O(g)": 0.71, "C2H2(g)": 0.58}, "left_after_its_purge": {"C*": 4.0, "C2*": 0.064}}]}, "simulated_window_up_to_400_°C": {"rev-vdW-DF2": "none", "r²SCAN+rVV10": "none", "optB88-vdW": "none", "RPBE": "none", "agreement": "No functional has one.", "rev-vdW-DF2, if every adsorbate crowds every other": "none", "rev-vdW-DF2, if a metal atom can join or leave the film with one halogen, as at a kink": "75 to 200 °C"}}